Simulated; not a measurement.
{"series": "Ru(CH2CHCH2)2(cod)* → Ru(CH2CHCH2)(CH2CCH2)(cod)* + H* (cod is 1,5-cyclooctadiene, C8H12) on Ru(0001)", "what_changes": "the layer that covers the face", "about": "These values are gathered from the members' own records, and the series may have further members that aren't given here. A pair of members is compared in the methods that have both. The methods disagree on it if two put it in opposite orders, each by more than any stated margin, and it's otherwise too close to tell if one is within that margin. Signs are counted likewise. A percentage is null where the mean size is within the margin. Agreement between methods doesn't show that they're right.", "quantities": [{"quantity": "the top above the free molecule, in eV", "methods_and_checks": ["Plane-wave PAW DFT. rev-vdW-DF2 made the structures and vibrations, from starts that learned potentials proposed, and r²SCAN+rVV10, optB88-vdW and RPBE are single points on those structures. optB88-vdW is close kin to rev-vdW-DF2, so their agreement shows little. RPBE has no dispersion, so it binds large fragments too weakly, to the slab and to each other. A star marks what is adsorbed. Energies are electronic, with no zero-point energy unless they say so. PET-MAD ran with D3 dispersion. A covered cell keeps its whole layer, and no barrier to getting through that is counted. Against 15 barriers of small molecules on Ru, Rh, Ir and NiAl, derived from measurements (three are those of functionals that match molecular beams, one of them RPBE), the mean absolute error was 0.41 eV (46% of the mean size) in rev-vdW-DF2, 0.50 (55%) in r²SCAN+rVV10, 0.35 (39%) in optB88-vdW and 0.16 (18%) in RPBE. On average rev-vdW-DF2 put the 7 from the gas 0.56 eV (77%) too low, the 5 splittings on the surface 0.29 eV (31%) too low and the 3 recombinations 0.28 eV (22%) too high. In rev-vdW-DF2, 29 differences between them of over 0.2 eV (0.87 on average) were 58% off, and 86% had the right sign. So rev-vdW-DF2 missed our pass mark (0.2 eV and 25%, with differences under 50% off and 85% right in sign). RPBE met it. Trends between faces are barely tested. No measured case had a halogen, a precursor or a large ligand, or was on Mo or a silicide. That check is of clean faces. Among spectators only two values were checked, water's binding among O on Ru and CO's barrier to burning among O on Rh (with 0.44 of a layer, against the measured 0.5), and the mean absolute error was 0.18 eV (20% of the mean size) in rev-vdW-DF2, 0.33 (37%) in r²SCAN+rVV10, 0.18 (21%) in optB88-vdW and 0.27 (30%) in RPBE. These are too few for a pass."], "members": [{"member": "none", "rev-vdW-DF2": -1.12, "r²SCAN+rVV10": -1.56, "optB88-vdW": -0.94, "RPBE": 1.6}, {"member": "CH2CHCH2*, 3 in the cell, or 1.9 a nm²", "note": "Its own record lists doubts.", "rev-vdW-DF2": -0.54, "r²SCAN+rVV10": -0.88, "optB88-vdW": -0.53, "RPBE": 1.51}, {"member": "CO*, 12 in the cell, or 7.5 a nm²", "note": "Its own record lists doubts.", "rev-vdW-DF2": -1.23, "r²SCAN+rVV10": -1.51, "optB88-vdW": -1.07, "RPBE": 2.1}, {"member": "NH*, 12 in the cell, or 7.5 a nm²", "note": "Its own record lists doubts. ", "rev-vdW-DF2": -0.2, "r²SCAN+rVV10": -0.62, "optB88-vdW": -0.14, "RPBE": 2.16}, {"member": "O*, 12 in the cell, or 7.5 a nm²", "note": "Its own record lists doubts.", "rev-vdW-DF2": -0.53, "r²SCAN+rVV10": -0.89, "optB88-vdW": -0.54, "RPBE": 1.54}, {"member": "H*, 16 in the cell, or 10.1 a nm²", "note": "Its own record lists doubts.", "rev-vdW-DF2": -0.42, "r²SCAN+rVV10": -0.76, "optB88-vdW": -0.34, "RPBE": 1.47}], "agreement": {"margin": 0.05, "all methods but RPBE": {"on_each_member's_sign": {"agree": 6, "disagree": 0}, "on_each_pair's_order": {"agree": 13, "disagree": 0, "too_close_to_tell": 2}}, "all methods": {"on_each_member's_sign": {"agree": 0, "disagree": 6}, "on_each_pair's_order": {"agree": 5, "disagree": 8, "too_close_to_tell": 2}}, "r²SCAN+rVV10 against rev-vdW-DF2": {"on_each_member's_sign": {"agree": 6, "disagree": 0}, "on_each_pair's_order": {"agree": 13, "disagree": 0, "too_close_to_tell": 2}, "mean_difference": -0.363, "mean_absolute_difference_as_percent_of_the_mean_size": 54.0, "mean_absolute_difference_in_changes_between_members_as_percent_of_their_mean_size": 14.6}, "optB88-vdW against rev-vdW-DF2": {"on_each_member's_sign": {"agree": 6, "disagree": 0}, "on_each_pair's_order": {"agree": 14, "disagree": 0, "too_close_to_tell": 1}, "mean_difference": 0.08, "mean_absolute_difference_as_percent_of_the_mean_size": 12.4, "mean_absolute_difference_in_changes_between_members_as_percent_of_their_mean_size": 19.6}, "RPBE against rev-vdW-DF2": {"on_each_member's_sign": {"agree": 0, "disagree": 6}, "on_each_pair's_order": {"agree": 5, "disagree": 8, "too_close_to_tell": 2}, "mean_difference": 2.4, "mean_absolute_difference_as_percent_of_the_mean_size": 356.9, "mean_absolute_difference_in_changes_between_members_as_percent_of_their_mean_size": 130.9}}}]}